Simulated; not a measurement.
{"formula": "Cs2UOCl5", "space_group": "I4mm", "property": "effective masses", "method": {"name": "r²SCAN+U without spin–orbit coupling or phonons, as the bare bands' conductivity masses, averaged over each edge's carriers at 300 K", "program": "The DFT code and BoltzTraP2 26.3.1"}, "notes": ["A carrier's mass is the harmonic mean over directions.", "The distance to the next band is the least at one k-point, among the states within 0.1 eV of the edge.", "A density-of-states mass is that of one band with both spins which would hold as many carriers.", "The moments are held in their order, which a real crystal may have lost at 300 K. Another order, even of nearly the same energy, can halve or double a heavy mass.", "Values are capped at 50 mₑ. A heavier mass is only rough, and the interpolation's noise can make it far too light.", "These masses can depend strongly on the U, and with the same U two codes differed by a quarter in one of our tests. Real carriers in such a crystal may hop as small polarons, which are left out.", "In reality an actinide's 5f bands are much changed by spin–orbit coupling and by correlation, which are left out, so the figures for any edge that is made of them are only a rough guide.", "Coordinates of k are in the reciprocal axes of the conventional cell.", "The remaining notes are on the crystal's structure and ground state.", "The ground state's moments on uranium are the spins alone, without the orbital moments that spin–orbit coupling brings. The real moments on uranium, and their order, may be quite different, or they may vanish.", "In our tests on UO₂, CeO₂ and CeF₃, the gap in r²SCAN+U was about 1 to 3 eV too narrow (against the measured gaps in Chen and Kaltsoyannis, J. Phys. Chem. C 126, 11426, 2022; Lukens et al., Chemical Science, 2023; and Itoh et al., Journal of Luminescence, 2009).", "With spin–orbit coupling a gap in r²SCAN+U is usually too narrow, so it needn't be nearer the real one than the gap without.", "r²SCAN+U can choose the wrong magnetic order, or give one to a crystal that really has none."], "caution": "Some of these results are doubtful; see the notes after them.", "structure": {"cell": {"a": 7.586, "c": 10.29}, "sites": [["Cs", "4b", 0, 0.5, 0], ["U", "2a", 0, 0, 0.2399], ["O", "2a", 0, 0, 0.0638], ["Cl", "2a", 0, 0, 0.4916], ["Cl", "8c", 0.2467, 0.2467, 0.2498]], "relaxed_in": "r²SCAN+U (U = 1 eV on uranium)", "starting_structure": "a calculated one from the Alexandria database"}, "values": {"electron_mass_mₑ": 13, "electron_masses_by_direction_mₑ": {"in the ab plane": 8.4, "along c": "over 50"}, "electron_density_of_states_mass_mₑ": 14, "effective_density_of_conduction_states_at_300_K_per_cm3": 1.4e+21, "conduction_bottom_at": "zone-boundary point k = (0.5, 0, 0.5)", "distance_to_the_next_conduction_band_of_its_spin_eV": 0.0, "distance_to_the_conduction_bottom_of_the_other_spin_eV": 0.52, "hole_mass_mₑ": "over 50", "hole_masses_by_direction_mₑ": {"in the ab plane": "over 50", "along c": "over 50"}, "hole_density_of_states_mass_mₑ": 25, "effective_density_of_valence_states_at_300_K_per_cm3": 3.1e+21, "valence_top_at": "zone-boundary point k = (0.5, 0.5, 0.5)", "distance_to_the_next_valence_band_of_its_spin_eV": 1.16, "distance_to_the_valence_top_of_the_other_spin_eV": 1.07}, "ground_state": {"method": "r²SCAN+U", "program": "dft", "energy_above_hull_meV_per_atom": 27, "magnetic_order": "ferromagnetic", "kind_of_order_is_decided_in_this_method": false}, "notes_on_the_results": {"notes": ["Electrons, whose edge lies at the zone-boundary point k = (0.5, 0, 0.5): 8.44 mₑ in the ab plane and 480 along c, with a harmonic mean of 12.5. Their density-of-states mass, that of one band with both spins which would hold as many carriers as all their valleys do, is 14.3 mₑ. At the edge's own wavevector, the next band of its spin lies 0.12 eV higher. Among the states within 0.1 eV of the edge, that vertical distance falls to zero. The other spin's edge lies about 0.52 eV higher.", "The valence band comes within 0.02 eV of its top at the zone-boundary point k = (0.5, 0, 0.5) too.", "Holes, whose edge lies at the zone-boundary point k = (0.5, 0.5, 0.5): 4800 mₑ in the ab plane and 21000 along c, with a harmonic mean of 6500. Their band comes within 0.02 eV of that edge at the zone-boundary point k = (0.5, 0, 0.5), where the gap counts as direct. Their density-of-states mass, that of one band with both spins which would hold as many carriers as all their valleys do, is 24.7 mₑ. At the edge's own wavevector, the next band of its spin lies 1.31 eV lower. Among the states within 0.1 eV of the edge, that vertical distance falls to about 1.16 eV. The other spin's edge lies about 1.07 eV lower.", "The remaining notes are on the crystal's structure and ground state.", "The magnetic order is undecided, since the lowest states are too close to rank with confidence. The spins lie 7.4 Å or more apart and hardly couple, so they would be paramagnetic at all but the lowest temperatures."], "on_the_method": {"known_error": "We have no test on magnets or on bands as narrow as its electrons' and holes', whose masses depend strongly on the functional and the U, and whose real carriers often hop as small polarons."}}, "run_times": {"this_property": ["r²SCAN+U single point with band energies, 5 runs (9 atoms, 128 k-points, spin-polarised): from 13 s (bands at 27 k-points) to 75 s (bands at 320 k-points) on 16 vCPUs, summing to 2.9 min.", "BoltzTraP2, band interpolation and Boltzmann transport (9 atoms, 4 bands, 178 irreducible k-points): 4 s on 4 vCPUs (AMD EPYC).", "Together these used 47 vCPU-minutes."]}}